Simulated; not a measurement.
{"formula": "BaZnBi2", "space_group": "I4/mmm", "property": "phonon-limited electrical resistivity", "method": {"name": "An attempt at harmonic phonons and their coupling to the electrons by linear response in PBEsol, with spin–orbit coupling, and then at the Boltzmann equation, whose result our own script scales to the converged plasma energy", "program": "dft"}, "notes": ["The DFT code relaxed the crystal again in PBEsol, where its volume is 2.9% smaller and its cell's proportions change by 3%. Linear response gave its harmonic phonons and their coupling to the electrons, with spin–orbit coupling, on a mesh that stands for a supercell 14 Å wide. The electrons' smearing of 0.4 eV, with which the phonons were calculated, can hide a weak charge-density wave. For the sums over the Fermi surface, the phonons and their coupling were interpolated onto a much denser mesh.", "The second relaxation and the linear response have no dispersion forces.", "The second relaxation has no spin–orbit coupling.", "It's in PBEsol since we don't run r²SCAN's linear response with spin–orbit coupling."], "caution": "Some of these results are doubtful; see the notes after them.", "values": {"resistivity_300K_microohm_cm": null}, "structure": {"cell": {"a": 4.608, "c": 23.812}, "sites": [["Ba", "4e", 0, 0, 0.1196], ["Zn", "4d", 0, 0.5, 0.25], ["Bi", "4c", 0, 0.5, 0], ["Bi", "4e", 0, 0, 0.3197]], "relaxed_in": "r²SCAN+rVV10", "starting_structure": "a calculated one from the Materials Project"}, "ground_state": {"method": "r²SCAN+rVV10", "program": "dft", "energy_above_hull_meV_per_atom": 1, "magnetic_order": "none"}, "notes_on_the_results": {"notes": ["No value is given. Its Fermi surface has features that are too fine for the mesh. There were 3 runs, in which the phonons' mesh, the k-points and the Fermi surface's mesh stood for supercells of the following widths. At 14, 28 and 83 Å, the Fermi surface wasn't well resolved, and λ was 0.43. At 14, 28 and 110 Å, the Fermi surface wasn't well resolved, and λ was 0.44. At 14, 28 and 166 Å, the same happened. No larger mesh was tried, by our limits on a calculation's memory and time.", "The run's numbers follow all the same. They may be far off.", "By the Boltzmann equation, phonons give a perfect crystal 98.1 μΩ cm at 300 K, as the inverse of its mean conductivity. It is 67.2 in the plane of a and b, and 1182 along c.", "Carriers, in PBEsol: a plasma energy of 1.91 eV, 0.24 states per eV per atom at the Fermi level, and a root mean square speed of 0.43 × 10⁶ m/s. The plasma energy is a root mean square over directions. It is 2.31 in the plane of a and b, and 0.479 along c.", "Scattering: λ = 0.44, and λ_tr = 0.48 with each collision counted by how much it turns the current. Half of λ_tr comes from phonons under 6.8 meV. The lifetime, by Drude's formula, is 13.7 fs.", "In μΩ cm, the resistivity is 1207 λ_tr over the square of the plasma energy in eV, times 0.99 for how fully 300 K excites the phonons, and times 0.62 for the rest: the current favours the states that scatter least, and the bands change within kT of the Fermi level. With only the temperature and the phonons' excitation changed, as in Ziman's formula, it rises by 0.339% per K at 300 K, and falls to 22.7 μΩ cm at 77 K, where that formula errs high. Half of the resistivity at 77 K comes from phonons under 6.6 meV.", "The mean free path, weighted by the current, is 8.76 nm. A square wire 8 nm wide along a, the best of three directions at right angles, would have 140 μΩ cm, if its walls scatter every electron diffusely. Wires in other directions may differ: in our two tests on cubic metals, they gave up to 7% more in NiAl, and about twice as much in ReO₃.", "By Drude's formula, the resistivity is scaled from the plasma energy on the Fermi surface's mesh to the converged one. The mean free path isn't scaled, and its change with the mesh isn't given. With an eighth of the points on the mesh for the Fermi surface, the resistivity comes out 7% lower, and changes by up to 7% along single directions, and the wire's differs by 2%. The density of states on the mesh for the Fermi surface is 27% above the converged one, so λ is probably about as much too high. The figure that is given for the states at the Fermi level is the converged one, and not the mesh's. These numbers are from the run at 14, 28 and 166 Å. The phonons were calculated directly at none of the wavevectors that would double the primitive cell, so an instability there could be missed. Plainly interpolated, some phonons would be imaginary, and only their correction on a finer mesh of k-points makes them real, so λ is rougher than usual."], "on_the_method": {"known_error": "In our tests on 16 heavy metals it gave 0.6 to 1.3 times the measured resistivities, and typically 0.85 times. Those runs had passed the checks that this one failed."}}, "run_times": {"this_property": ["PBEsol single point, 2 runs (8 atoms): 8 s (49 k-points) and 13 s (512 k-points) on 4 vCPUs (AMD EPYC).", "PBEsol relaxation, 2 runs (8 atoms, 6 steps): 12 s (100 k-points) and 23 s (144 k-points) on 4 vCPUs (AMD EPYC).", "PBEsol+SOC DFPT electron–phonon coupling with its ground state, Boltzmann resistivity and Eliashberg equations, 3 runs (8 atoms, 72 k-points, 9-point q-mesh): from 2.8 h (1,944-point fine k- and q-mesh) to 3.2 h (15,552-point fine k- and q-mesh) on 60 vCPUs (Intel Xeon), summing to 8.9 h.", "Together these used 531 vCPU-hours."]}}